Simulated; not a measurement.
{"formula": "Li(NH3)I", "space_group": "Cmc2_1", "property": "orbital make-up of the electronic states", "method": {"name": "r²SCAN+rVV10, with Löwdin's projections of the states", "program": "our DFT code", "known_error": "In our tests on 61 crystals, our DFT code and VASP agreed within 0.05 eV on a centre and 1 point on a share nine times in ten, but another choice of orbitals often changes a share by 10 to 60% of itself, and typically moves a centre by 0.1 eV, or by 0.3 for an early metal's d and 0.7 for a metal's p."}, "notes": ["Our DFT code projects the states on free atoms' orbitals, made orthogonal by Löwdin's method, and our own script averages over energy, so counts and shares are approximate.", "A shell's centre is the mean energy of the middle 80% of its filled states, over all its element's atoms, and its marks are the means around their 10% and 90% points. Its count includes its share of the bonds, so a formally empty shell has one too.", "What a shell has below the lowest energy that is counted, as in the 2s bands of N, O and F, is left out, so its count can be short.", "Energies are from the valence-band top, and states are counted down to −12 eV. A shell may have gaps between its marks, so its centre is a mean and needn't be a level. Weight in a distant band can pull a mark far out, and the centre too.", "The shares of the highest filled and the lowest empty state are means over any states that are degenerate with them. Those within 0.3 eV can differ, since a flatter band nearby can outweigh that state.", "These states are calculated without spin–orbit coupling, which would split I 5p.", "The remaining notes are on the crystal's structure and ground state.", "The gap in r²SCAN+rVV10 is typically 20 to 30% too narrow, by our tests.", "With spin–orbit coupling a gap in r²SCAN+rVV10 is usually too narrow, so it needn't be nearer the real one than the gap without."], "caution": "Some of these results are doubtful; see the notes after them.", "values": {"filled_shells": {"N 2p": {"electrons_per_atom": 4.4, "centre_eV": -4.5, "lower_mark_eV": -6.2, "upper_mark_eV": -1.5}, "H 1s": {"electrons_per_atom": 0.5, "centre_eV": -6.07, "lower_mark_eV": -6.2, "upper_mark_eV": -5.2}, "I 5p": {"electrons_per_atom": 5.7, "centre_eV": -0.65, "lower_mark_eV": -1.4, "upper_mark_eV": -0.2}}, "shares_within_0.3_eV_of_the_valence_band_top_percent": {"I 5p": 94, "N 2p": 4, "the rest": 1}, "shares_within_0.3_eV_of_the_conduction_band_bottom_percent": {"H 1s": 18, "I 5p": 2, "N 2p": 1, "the rest": 79}, "shares_of_the_highest_filled_state_percent": {"I 5p": 99, "N 2p": 1, "the rest": 1}, "shares_of_the_lowest_empty_state_percent": {"H 1s": 18, "N 2p": 1, "the rest": 82}}, "structure": {"cell": {"a": 4.523, "b": 14.207, "c": 5.894}, "sites": [["Li", "4a", 0, 0.1739, 0], ["N", "4a", 0, 0.0726, 0.235], ["H", "4a", 0, 0.1023, 0.3921], ["H", "8b", 0.179, 0.0292, 0.2305], ["I", "4a", 0, 0.3468, 0.2243]], "relaxed_in": "r²SCAN+rVV10", "starting_structure": "a calculated one from the Materials Project"}, "ground_state": {"method": "r²SCAN+rVV10", "program": "our DFT code", "energy_above_hull_meV_per_atom": 0, "magnetic_order": "none"}, "notes_on_the_results": {"notes": ["The rest of the states lies in shells that aren't named, such as most elements' outer s, or in no orbital, as between the atoms. At the conduction-band bottom it is so large that the named shells are a poor description. Most metals' empty p shells aren't projected on, so their neighbours' counts and shares take in part of that weight.", "The remaining notes are on the crystal's structure and ground state.", "The crystal's relaxation began in space group P2_1 with 12 atoms in the primitive cell, and ended within 0.03 Å of the higher symmetry of space group Cmc2_1."]}, "run_times": {"this_property": ["Our DFT code, r²SCAN+rVV10 single point with density of states (12 atoms, 120 k-points, 1,040-point k-mesh for the density of states): 24 s on 16 vCPUs (AMD EPYC)."]}}